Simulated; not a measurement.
{"formula": "CsScMo2O8", "space_group": "P-3m1", "property": "orbital make-up of the electronic states", "method": {"name": "r²SCAN, with Löwdin's projections of the states", "program": "our DFT code", "known_error": "In our tests on 61 crystals, our DFT code and VASP agreed within 0.05 eV on a centre and 1 point on a share nine times in ten, but another choice of orbitals often changes a share by 10 to 60% of itself, and typically moves a centre by 0.1 eV, or by 0.3 for an early metal's d and 0.7 for a metal's p."}, "notes": ["Our DFT code projects the states on free atoms' orbitals, made orthogonal by Löwdin's method, and our own script averages over energy, so counts and shares are approximate.", "A shell's centre is the mean energy of the middle 80% of its filled states, over all its element's atoms, and its marks are the means around their 10% and 90% points. Its count includes its share of the bonds, so a formally empty shell has one too.", "What a shell has below the lowest energy that is counted, as in the 2s bands of N, O and F, is left out, so its count can be short.", "Energies are from the valence-band top, and states are counted down to −12 eV, or −17 for Cs 5p. A shell may have gaps between its marks, so its centre is a mean and needn't be a level. Weight in a distant band can pull a mark far out, and the centre too.", "The shares of the highest filled and the lowest empty state are means over any states that are degenerate with them. Those within 0.3 eV can differ, since a flatter band nearby can outweigh that state.", "The rest of the states lies in shells that aren't named, such as most elements' outer s, or in no orbital, as between the atoms. Most metals' empty p shells aren't projected on, so their neighbours' counts and shares take in part of that weight.", "The empty d shell of Cs isn't projected on, so the other atoms' shares take in part of that weight.", "The d shell of Sc is wide enough to take in part of the neighbours' states, so its weight in the filled states can be too high.", "These states are calculated without spin–orbit coupling, which would split Cs 5p.", "The remaining notes are on the crystal's structure and ground state.", "In a wide-gap oxide of Ti, V, Nb, Ta, Mo or W, the gap in r²SCAN is typically 0 to 15% below the measured edge of absorption, by our tests."], "structure": {"cell": {"a": 5.837, "c": 8.083}, "sites": [["Cs", "1a", 0, 0, 0], ["Sc", "1b", 0, 0, 0.5], ["Mo", "2d", "1/3", "2/3", 0.2777], ["O", "2d", "1/3", "2/3", 0.0646], ["O", "6i", 0.1662, 0.8338, 0.3464]], "relaxed_in": "r²SCAN", "starting_structure": "a calculated one from the Materials Cloud three-dimensional crystals database, as copied in the data set Massive Atomic Diversity"}, "values": {"filled_shells": {"Cs 5p": {"electrons_per_atom": 6.0, "centre_eV": -5.4, "lower_mark_eV": -5.5, "upper_mark_eV": -4.3}, "Sc 3d": {"electrons_per_atom": 1.1, "centre_eV": -2.53, "lower_mark_eV": -3.9, "upper_mark_eV": -1.0}, "Mo 4d": {"electrons_per_atom": 3.4, "centre_eV": -3.34, "lower_mark_eV": -4.0, "upper_mark_eV": -2.6}, "O 2p": {"electrons_per_atom": 4.8, "centre_eV": -1.66, "lower_mark_eV": -3.7, "upper_mark_eV": -0.2}}, "shares_within_0.3_eV_of_the_valence_band_top_percent": {"O 2p": 98, "the rest": 1}, "shares_within_0.3_eV_of_the_conduction_band_bottom_percent": {"Mo 4d": 47, "Sc 3d": 27, "O 2p": 22, "the rest": 4}, "shares_of_the_highest_filled_state_percent": {"O 2p": 99, "the rest": 1}, "shares_of_the_lowest_empty_state_percent": {"Mo 4d": 48, "Sc 3d": 29, "O 2p": 18, "the rest": 4}}, "ground_state": {"method": "r²SCAN", "program": "our DFT code", "energy_above_hull_meV_per_atom": 0, "magnetic_order": "none"}, "notes_on_the_results": {"notes": ["The highest energy at which Cs 5p holds most of the states is −5.31 eV, and the next band begins 1.05 eV above that."]}, "run_times": {"this_property": ["Our DFT code, r²SCAN single point with density of states (12 atoms, 75 k-points, 847-point k-mesh for the density of states): 10 s on 16 vCPUs (AMD EPYC)."]}}